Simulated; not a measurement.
{"step": "Ni(cyclo[C(CHCH3)CHCHCHCH])* → Ni* + cyclo[C(CHCH3)CHCHCHCH]*", "face": "NiSi(010)", "about": "Part of a network of reactions for the thermal atomic layer deposition of NiSi on itself. The slab was cut from the crystal at rev-vdW-DF2's lattice (a = 5.156, b = 3.364, c = 5.600 Å), and is 6.7 Å thick, with its lowest 40% of atoms held and Ni and Si outermost. In rev-vdW-DF2 its surface energy is 16% above that of the lowest face that was tried, (111), at chemical potentials midway between those of the film's equilibria with its two neighbouring solids. In rev-vdW-DF2's tests of this slab with Cl, CO and an adatom, a finer k-mesh than the energies' moved an energy of adsorption by up to 0.01 eV (0.9%), a wider cell (where the site was the same) by 0.05 eV (3.9%), and more held layers by 0.03 eV (2.3%), where the percentages are of those energies' mean size. Large adsorbates in the wide cell also shift the top atoms sideways, by up to 0.5 Å, which those tests don't cover. ", "method": "Plane-wave PAW DFT in our DFT code. rev-vdW-DF2 made the structures and vibrations, from starts that learned potentials proposed, and r²SCAN+rVV10, optB88-vdW and RPBE are single points on those structures. optB88-vdW is close kin to rev-vdW-DF2, so their agreement shows little, and RPBE has no dispersion, so it binds large fragments too weakly. A star marks what is adsorbed. Each fragment is alone in its cell on a clean face, where a film that grows is crowded and rough. Energies are electronic, with no zero-point energy unless they say so. The slab is Ni40Si40, with its lowest 32 atoms held, in a cell of 1.16 nm² by 25 Å, with a dipole correction. Its k-mesh is 2×2 shifted for structures and 3×3 shifted for energies, which are extrapolated from a Gaussian smearing of 0.2 eV. Each energy had a search for lower electronic states. rev-vdW-DF2's also tested for a magnet, and the other methods have spin only where it found one. Wavenumbers are with the slab held still, so by the reduced mass the stretch of a bond to one of its atoms is too low, by up to about half where that atom is much the lighter. Reactants and products are each at their lowest found, and apart, from runs that aren't among those timed here. Atoms count as bonded within 1.22 times the sum of their covalent radii plus 0.1 Å, and hollows of different stacking aren't told apart.", "search": "The learned potential PET-MAD began 64 scans, and refined the lowest, which it also tried at 24 other places. Another learned potential climbed from 32 copies of the lowest tops. A second search began from a low pose of Ni(cyclo[C(CHCH3)CHCHCHCH])* that DFT had relaxed. DFT tried 1 of the lowest paths, and a lower one may exist. Moves between sites and conformers are taken to be faster than the step. One calculator jumped between all these structures, which is the likely cause of any warning on its trajectory's energy.", "known_errors": ["Against 15 barriers of small molecules on Ru, Rh, Ir and NiAl, derived from measurements (three are those of functionals that match molecular beams, one of them RPBE), the mean absolute error was 0.41 eV (46% of the mean size) in rev-vdW-DF2, 0.50 (55%) in r²SCAN+rVV10, 0.35 (39%) in optB88-vdW and 0.16 (18%) in RPBE. On average rev-vdW-DF2 put the 7 from the gas 0.56 eV (77%) too low, the 5 splittings on the surface 0.29 eV (31%) too low and the 3 recombinations 0.28 eV (22%) too high. In rev-vdW-DF2, 29 differences between them of over 0.2 eV (0.87 on average) were 58% off, and 86% had the right sign. So rev-vdW-DF2 missed our pass mark (0.2 eV and 25%, with differences under 50% off and 85% right in sign). RPBE met it. Trends between faces are barely tested. No measured case had a halogen, a precursor or a large ligand, or was on Mo or a silicide.", "In all 26 whole reactions that were checked against tabulated enthalpies (of metal halides, carbonyls and RuO₄), all four methods put the way from the gaseous precursor to the film too far uphill, by a mean 1.6 to 1.9 eV a molecule (47% to 57% of the mean size). Their spread doesn't show this error, and how it's shared among the steps is unknown.", "A random 162 steps were searched again on PET-MAD alone, about three times as hard and from another seed. In rev-vdW-DF2 its top was over 0.1 eV lower (about 14% of a typical barrier) in 24, and that much higher in 11. Only 10 of the lower ones were converged saddles that lead to the products, and those were at most 0.5 eV lower.", "As a test of the program alone, VASP made r²SCAN+rVV10 single points on the same structures for 1099 steps of smaller fragments without spin. Its barriers differed from our DFT code's by a mean 0.004 eV (0.6% of their mean size), and by at most 0.03."], "outcome": "The top is a saddle that was converged on DFT's forces, with a negative curvature along its mode. DFT relaxations from its two sides gave the structures before and after it. Those could stop at 0.05 eV/Å, so either may be a shelf and no true minimum.", "top_above_the_reactants_eV": {"rev-vdW-DF2": 0.92, "r²SCAN+rVV10": 1.06, "optB88-vdW": 0.9, "RPBE": 0.84, "range": "0.22 eV, 24% of their mean size (0.16 eV without RPBE)"}, "reaction_energy_eV": {"rev-vdW-DF2": -0.34, "r²SCAN+rVV10": -0.38, "optB88-vdW": -0.36, "RPBE": -0.37, "range": "0.04 eV, 11% of their mean size (0.04 eV without RPBE)", "signs": "agree"}, "rates": {"about": "By transition-state theory, at kT/h over the highest in free energy of the top and the two sides, with no tunnelling, diffusion or count of equivalent paths. Where two fragments meet, a constant is per site, and is to be multiplied by both coverages. The adsorbate's atoms vibrate harmonically on a rigid slab, with imaginary modes and those under 50 cm⁻¹ raised to that, which understates the entropy of what is loosely bound.", "°C": [200, 300, 400], "forward": {"rev-vdW-DF2_zero_point_change_to_the_top_eV": -0.04, "rev-vdW-DF2_prefactor_over_the_top_at_300_°C_per_s": "3.6e+12", "log10_rate_constant_per_s": {"rev-vdW-DF2": [3.1, 4.7, 5.9], "r²SCAN+rVV10": [1.6, 3.5, 4.9], "optB88-vdW": [3.3, 4.9, 6.1], "RPBE": [3.9, 5.4, 6.5], "range": [2.3, 1.9, 1.6], "range_without_RPBE": [1.7, 1.4, 1.2]}}, "backward": {"rev-vdW-DF2_zero_point_change_to_the_top_eV": -0.06, "rev-vdW-DF2_prefactor_over_the_top_at_300_°C_per_s": "5.5e+12", "log10_rate_constant_per_s": {"rev-vdW-DF2": [-0.1, 2.2, 3.8], "r²SCAN+rVV10": [-2.1, 0.5, 2.4], "optB88-vdW": [-0.1, 2.2, 3.8], "RPBE": [0.4, 2.6, 4.1], "range": [2.5, 2.1, 1.7], "range_without_RPBE": [2.0, 1.7, 1.4]}}}, "in_rev-vdW-DF2": {"apart": {"Ni(cyclo[C(CHCH3)CHCHCHCH])*": "Ni to 4 Ni and 3 Si; C to 1 Si (×3); C to 1 Ni (×2)", "Ni*": "Ni to 4 Ni and 3 Si", "cyclo[C(CHCH3)CHCHCHCH]*": "C to 1 Si (×3); C to 1 Ni (×2)"}, "along_the_path": {"before": {"eV_against_the_top_on_the_structures_mesh": -0.38, "parting_Ni1–C6_Å": 2.01, "bonded": "Ni to 2 Ni and 2 Si; C to 1 Si (×2); C to 1 Ni (×2)"}, "top": {"eV_against_the_top_on_the_structures_mesh": 0.0, "parting_Ni1–C6_Å": 2.13, "bonded": "Ni to 1 Ni and 2 Si; C to 1 Si (×2); C to 1 Ni (×2)"}, "after": {"eV_against_the_top_on_the_structures_mesh": -0.82, "parting_Ni1–C6_Å": 3.32, "bonded": "Ni to 4 Ni and 4 Si; C to 1 Si (×3); C to 1 Ni (×2)"}}, "at_the_top": {"bonds_to_the_slab_Å": {"Ni1–Si(s)": [2.17, 2.21], "Ni1–Ni(s)": [2.67], "C9–Si(s)": [1.96], "C11–Si(s)": [1.99], "C13–Ni(s)": [2.19], "C15–Ni(s)": [2.11]}, "own_bonds_Å": {"Ni1–C2": 2.24, "Ni1–H4": 1.77, "C2–H4": 1.16, "Ni1–C6": 2.13, "C2–C6": 1.51, "C6–C8": 1.41, "C8–C9": 1.5, "C9–C11": 1.56, "C11–C13": 1.51, "C8–C15": 1.45, "C13–C15": 1.42}, "bader_charge_e": -1.41, "bader_charges_e": {"Ni1": -0.14, "C2": -0.03, "C6": -0.12, "C8": -0.05, "C9": -0.56, "C11": -0.53, "C13": -0.12, "C15": -0.12}, "work_function_eV": {"clean": 5.01, "with_it": 3.89}, "d_band_centre_of_the_bonded_atoms_when_clean_eV": -2.02, "largest_move_of_a_slab_atom_Å": 0.46, "wavenumbers_cm-1": "66i 102 146 152 179 209 234 240 251 276 299 385 408 484 593 628 640 732 755 815 838 854 880 936 958 988 1012 1023 1045 1057 1142 1157 1214 1248 1309 1344 1360 1395 1448 1524 2368 2912 2940 2964 3027 3043 3063 3084", "structure_Å": "Ni1 0.00 0.00 0.96; C2 0.33 0.45 3.13; H3 1.33 0.73 3.47; H4 0.49 -0.56 2.57; H5 -0.28 0.12 3.99; C6 -0.37 1.55 2.37; H7 -1.47 1.53 2.41; C8 0.20 2.81 2.14; C9 -0.57 4.04 1.74; H10 -1.40 4.22 2.44; C11 0.44 5.22 1.73; H12 0.25 5.91 2.57; C13 1.78 4.54 1.92; H14 2.64 5.10 2.28; C15 1.60 3.16 2.19; H16 2.36 2.52 2.65; Ni(s) -0.70 0.42 -1.58; Si(s) 0.81 1.64 -0.20; Si(s) -1.47 -1.36 0.03; Si(s) -1.49 4.01 0.01; Si(s) 0.68 6.34 0.10; Ni(s) 2.35 3.28 0.22"}}, "doubts": ["Some of these results are doubtful; see the notes after them."], "notes_on_the_results": {"doubts": ["Ni(cyclo[C(CHCH3)CHCHCHCH])* is 0.14 eV higher in rev-vdW-DF2 in the lowest pose found with no bond past the usual limit."]}, "run_times": ["a search for a fragment's poses with the learned potential PET-MAD (96 atoms): 703 s on 16 vCPUs (AMD EPYC).", "a search for a step's saddles with the learned potential PET-MAD, 2 runs (96 atoms): 1,441 to 3,146 s each on 16 vCPUs (AMD EPYC, Intel Xeon).", "rev-vdW-DF2 search for a saddle and its ends in our DFT code, with the learned potential PET-MAD choosing the steps, 2 runs (96 atoms): 613 to 1,290 s each on 16 vCPUs (AMD EPYC).", "rev-vdW-DF2 relaxation of a slab in our DFT code (80 atoms): 40 s on 16 vCPUs (Intel Xeon).", "rev-vdW-DF2 single point on a slab in our DFT code, with a search for lower electronic states, 3 runs (80 to 96 atoms): 38 to 545 s each on 16 vCPUs (Intel Xeon).", "r²SCAN+rVV10 single point on a slab in our DFT code, with a search for lower electronic states, 2 runs (80 to 96 atoms): 182 to 477 s each on 16 vCPUs (AMD EPYC, Intel Xeon).", "optB88-vdW single point on a slab in our DFT code, with a search for lower electronic states, 2 runs (80 to 96 atoms): 35 to 53 s each on 16 vCPUs (AMD EPYC).", "RPBE single point on a slab in our DFT code, with a search for lower electronic states, 2 runs (80 to 96 atoms): 28 to 79 s each on 16 vCPUs (AMD EPYC, Intel Xeon).", "searches for saddles and their ends with a learned potential, and not DFT (96 atoms): 23 s on one shared H100.", "rev-vdW-DF2 force constants of an adsorbate by finite differences in our DFT code, 3 runs (96 atoms): 774 to 1,198 s each on 16 vCPUs (Intel Xeon)."]}